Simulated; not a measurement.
{"formula": "Co2MnSi", "space_group": "Fm-3m", "property": "dilute substitutional solute", "of": {"solute": "Ge"}, "method": {"name": "r²SCAN supercell, relaxed in a fixed cell and corrected for its strain", "program": "dft", "known_error": "In pure non-magnetic metals, plain r²SCAN missed 22 measured heats of solution by 0.13 eV on average and up to 0.5, 32 changes of volume by 0.6 Å³ and up to 3.8, with transition metals' the worst, and 18 bindings with a vacancy by 0.07 eV and up to 0.2, and all three heats at saturation were 0.3 to 0.7 eV too high; no compound was checked; no magnet was checked in this functional."}, "notes": ["One atom of Ge took the place of one of Si or Mn or Co in a ferromagnetic supercell of 64 atoms that repeats every 9.7 Å, and the atoms were relaxed in the fixed cell. Each of three unlike sites was calculated.", "No site between the atoms was calculated. Each relaxation kept its starting symmetry, so a lower form with less would have been missed. Zero-point motion and the entropy of vibrations are left out.", "The remaining notes are on the crystal's structure and ground state.", "r²SCAN can give a metal moments that are too large, or that the real one lacks, and can choose the wrong order."], "values": {"replaces": "Si", "heat_of_solution_from_its_element_eV": -0.6, "chemical_potential_of_the_replaced_atom_for_that_heat_from_its_element_eV": -1.51, "heat_of_solution_at_saturation_eV": 0.04, "change_of_volume_Å3_per_solute_atom": 2.4}, "structure": {"cell": {"a": 5.584}, "sites": [["Co", "8c", 0.25, 0.25, 0.25], ["Mn", "4a", 0, 0, 0], ["Si", "4b", 0.5, 0.5, 0.5]], "relaxed_in": "r²SCAN", "starting_structure": "a calculated one from the Materials Project"}, "ground_state": {"method": "r²SCAN", "program": "dft", "energy_above_hull_meV_per_atom": 0, "magnetic_order": "ferromagnetic"}, "notes_on_the_results": {"notes": ["Its heat of solution on Si is −0.60 eV, counted from Ge (space group Fd-3m), so dissolving it gives off heat. That is for the growth of the host that favours the solute most, with a chemical potential, counted from the element at 0 K, of −1.51 eV for Si, in equilibrium with solid MnCo₂ from our own calculations. It would be 0.22 eV on Mn and 1.83 eV on Co, in the growth that favours each. So those differences aren't site preferences. In a growth in which the host is poorest in Si, the Ge prefers the site of Si to that of Mn by 1.38 eV. In a growth in which the host is poorest in Mn, the Ge prefers the site of Si to that of Mn by 0.27 eV. In a growth in which the host is poorest in Co, the Ge prefers the site of Si to that of Mn by 0.27 eV. At saturation the heat on Si is 0.04 eV, with chemical potentials, counted from the elements at 0 K, of 0.00 eV for Ge and −0.88 eV for Si, in equilibrium with solid Co₂MnGe from the Materials Project. The higher that is, the less dissolves.", "Relaxing moves the nearest atoms: 8 Co by 0.03 Å outwards on average; 6 Mn by 0.01 Å outwards on average. By the cell's stress and the host's bulk modulus, each atom of Ge would swell the crystal by 2.4 Å³, or 22% of a mean atom's volume. The Ge has next to no moment. It leaves the crystal's net moment as it is."]}, "run_times": {"this_property": ["Choice of a supercell: 2 s on 16 vCPUs (Intel Xeon).", "r²SCAN single point, 3 runs (4 atoms, 3,456 k-points, spin-polarised): 6 to 8 s each on 4 vCPUs (AMD EPYC), summing to 21 s.", "r²SCAN single point, 3 runs (64 atoms, 6×6×6 k-mesh, spin-polarised): 78 s to 2.7 min each on 16 vCPUs (AMD EPYC), summing to 5.3 min.", "r²SCAN relaxation in a fixed cell, 6 runs (64 atoms, 3×3×3 k-mesh, spin-polarised): from 30 s (3 steps) to 63 s (5 steps) on 16 vCPUs (AMD EPYC), summing to 4.2 min.", "Together these used 2.6 vCPU-hours.", "Its runs, timed or not, include those on the perfect crystal, but not any shared ones behind its elements' energies and its competing phases."]}}